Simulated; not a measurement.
{"material": "amorphous B₀.₆Si₀.₄O₁.₂₄N₀.₃₁ on 4H-SiC", "family": "amorphous insulators on GaN and silicon carbide", "design": {"channel": "4H-SiC", "host": "B", "guest": "Si", "share": 0.4, "nitrogen": 0.2}, "what": "one periodic stack of amorphous B₀.₆Si₀.₄O₁.₂₄N₀.₃₁ and 4H-SiC(0001), with two interfaces", "formula": "B29C120H24N17O68Si139", "method": "Quenched from the melt with the learned potential PET-MAD, and partly relaxed in r²SCAN with the channel's inner planes held. The barriers use this stack's line-up, HSE06 edges for the channel, and dielectric-dependent PBE0 edges for the vibrating glass. The channel is two mirrored halves, whose backs are capped with hydrogen and face each other across a gap.", "check_against_measurements": {"summary": "Barriers for holes were compared with 18 photoemission values from three groups, mostly of simple oxides on GaN. A change of insulator within one group's values was 0.63 eV off, against 1.03 eV for predicting no change, but among the metal oxides alone it was hardly better than predicting no change. Barriers for electrons failed the same check (1.6 eV off, no better than no change), and oxynitrides, the interface's own dipole and the other properties are unchecked.", "properties": {"barrier for holes": {"bar": "missed, with an error in a change of 0.63 eV, where 0.5 was allowed and predicting no change gives 1.03", "least_change_taken_as_resolved": "0.65 eV"}}, "failed": {"barrier for electrons": "an error in a change of 1.63 eV, against a bar of 0.50 and 1.60 for predicting no change"}}, "known_limit": "Against 12 measured cases on GaN and SiC, ten of this method's conduction edges were within about 0.8 eV, as often high as low. MgO's was about 3 eV too low, and that of an oxide of Al and Ti 1.5 eV too high. So a change in the barrier for electrons between insulators was no better than predicting none.", "caveats": ["By our own rule, a cell is partly crystallised if its cations' strongest Bragg peak is over half a perfect crystal's. Glassy ones have 0.15 to 0.4 of it, and some lie between.", "The hybrid's gaps of these glasses can miss those of real films by about 2 eV either way. Silica's is 9.9 eV against a measured 8.9 (Afanas'ev and Stesmans, 2000), and MgO's barriers on GaN are 2.3 eV for holes and 0.1 for electrons, against a measured 1.2 and 2.8 (Supardan and colleagues, 2019)."], "quench_ps": 13.8, "partly_crystallised": false, "strongest_bragg_peak_of_the_cations": 0.191, "barriers_ev": {"electrons": 4.459, "holes": 0.66}, "r2scan_gap_at_one_k_point_ev": 0.705, "largest_force_left_ev_angstrom": 0.127, "structure_from_learned_potential": {"lattice_angstrom": [[9.228, 5.328, 0.0], [-9.228, 5.328, 0.0], [0.0, 0.0, 46.315]], "sites_fractional": [["Si", 0.9997, 0.5099, 0.5878], ["Si", 0.1739, 0.8496, 0.5919], ["Si", 0.9939, 0.0034, 0.5899], ["Si", 0.1634, 0.342, 0.5927], ["Si", 0.3266, 0.6656, 0.5929], ["Si", 0.3338, 0.1784, 0.5933], ["Si", 0.5035, 0.5023, 0.5921], ["Si", 0.6607, 0.8402, 0.5923], ["Si", 0.4968, 0.9976, 0.5918], ["Si", 0.671, 0.333, 0.5885], ["Si", 0.8333, 0.6697, 0.5894], ["Si", 0.8349, 0.1661, 0.5908], ["C", 0.1685, 0.6762, 0.5778], ["C", 0.3382, 0.0126, 0.5784], ["C", 0.1649, 0.1734, 0.5795], ["C", 0.334, 0.5024, 0.5795], ["C", 0.4927, 0.8303, 0.5781], ["C", 0.5028, 0.3366, 0.5782], ["C", 0.6662, 0.673, 0.5795], ["C", 0.8281, 0.9998, 0.5765], ["C", 0.6664, 0.1631, 0.5782], ["C", 0.8325, 0.5039, 0.5758], ["C", 0.0017, 0.8387, 0.5785], ["C", 0.9983, 0.3392, 0.578], ["Si", 0.168, 0.6691, 0.537], ["Si", 0.3345, 0.0027, 0.5375], ["Si", 0.1668, 0.1684, 0.5377], ["Si", 0.3335, 0.5005, 0.5378], ["Si", 0.4982, 0.8322, 0.5374], ["Si", 0.4999, 0.3332, 0.5372], ["Si", 0.6661, 0.6681, 0.5376], ["Si", 0.8317, 0.9995, 0.5366], ["Si", 0.6662, 0.165, 0.5371], ["Si", 0.8333, 0.5006, 0.5358], ["Si", 0.0008, 0.8344, 0.5372], ["Si", 0.9999, 0.3339, 0.5369], ["C", 0.1667, 0.5, 0.5239], ["C", 0.3333, 0.8333, 0.5239], ["C", 0.1667, 1.0, 0.5239], ["C", 0.3333, 0.3333, 0.5239], ["C", 0.5, 0.6667, 0.5239], ["C", 0.5, 0.1667, 0.5239], ["C", 0.6667, 0.5, 0.5239], ["C", 0.8333, 0.8333, 0.5239], ["C", 0.6667, 1.0, 0.5239], ["C", 0.8333, 0.3333, 0.5239], ["C", 0.0, 0.6667, 0.5239], ["C", 0.0, 0.1667, 0.5239], ["Si", 0.1667, 0.5, 0.483], ["Si", 0.3333, 0.8333, 0.483], ["Si", 0.1667, 1.0, 0.483], ["Si", 0.3333, 0.3333, 0.483], ["Si", 0.5, 0.6667, 0.483], ["Si", 0.5, 0.1667, 0.483], ["Si", 0.6667, 0.5, 0.483], ["Si", 0.8333, 0.8333, 0.483], ["Si", 0.6667, 1.0, 0.483], ["Si", 0.8333, 0.3333, 0.483], ["Si", 0.0, 0.6667, 0.483], ["Si", 0.0, 0.1667, 0.483], ["C", 0.1667, 0.6667, 0.4693], ["C", 0.3333, 0.0, 0.4693], ["C", 0.1667, 0.1667, 0.4693], ["C", 0.3333, 0.5, 0.4693], ["C", 0.5, 0.8333, 0.4693], ["C", 0.5, 0.3333, 0.4693], ["C", 0.6667, 0.6667, 0.4693], ["C", 0.8333, 0.0, 0.4693], ["C", 0.6667, 0.1667, 0.4693], ["C", 0.8333, 0.5, 0.4693], ["C", 0.0, 0.8333, 0.4693], ["C", 0.0, 0.3333, 0.4693], ["Si", 0.1667, 0.6667, 0.4286], ["Si", 0.3333, 0.0, 0.4286], ["Si", 0.1667, 0.1667, 0.4286], ["Si", 0.3333, 0.5, 0.4286], ["Si", 0.5, 0.8333, 0.4286], ["Si", 0.5, 0.3333, 0.4286], ["Si", 0.6667, 0.6667, 0.4286], ["Si", 0.8333, 0.0, 0.4286], ["Si", 0.6667, 0.1667, 0.4286], ["Si", 0.8333, 0.5, 0.4286], ["Si", 0.0, 0.8333, 0.4286], ["Si", 0.0, 0.3333, 0.4286], ["C", 1.0, 0.5, 0.4151], ["C", 0.1667, 0.8333, 0.4151], ["C", 0.0, 0.0, 0.4151], ["C", 0.1667, 0.3333, 0.4151], ["C", 0.3333, 0.6667, 0.4151], ["C", 0.3333, 0.1667, 0.4151], ["C", 0.5, 0.5, 0.4151], ["C", 0.6667, 0.8333, 0.4151], ["C", 0.5, 1.0, 0.4151], ["C", 0.6667, 0.3333, 0.4151], ["C", 0.8333, 0.6667, 0.4151], ["C", 0.8333, 0.1667, 0.4151], ["Si", 1.0, 0.5, 0.3742], ["Si", 0.1667, 0.8333, 0.3742], ["Si", 0.0, 0.0, 0.3742], ["Si", 0.1667, 0.3333, 0.3742], ["Si", 0.3333, 0.6667, 0.3742], ["Si", 0.3333, 0.1667, 0.3742], ["Si", 0.5, 0.5, 0.3742], ["Si", 0.6667, 0.8333, 0.3742], ["Si", 0.5, 1.0, 0.3742], ["Si", 0.6667, 0.3333, 0.3742], ["Si", 0.8333, 0.6667, 0.3742], ["Si", 0.8333, 0.1667, 0.3742], ["C", 0.1667, 0.6667, 0.3606], ["C", 0.3333, 0.0, 0.3606], ["C", 0.1667, 0.1667, 0.3606], ["C", 0.3333, 0.5, 0.3606], ["C", 0.5, 0.8333, 0.3606], ["C", 0.5, 0.3333, 0.3606], ["C", 0.6667, 0.6667, 0.3606], ["C", 0.8333, 0.0, 0.3606], ["C", 0.6667, 0.1667, 0.3606], ["C", 0.8333, 0.5, 0.3606], ["C", 0.0, 0.8333, 0.3606], ["C", 0.0, 0.3333, 0.3606], ["H", 0.1667, 0.6667, 0.3375], ["H", 0.3333, 0.0, 0.3375], ["H", 0.1667, 0.1667, 0.3375], ["H", 0.3333, 0.5, 0.3375], ["H", 0.5, 0.8333, 0.3375], ["H", 0.5, 0.3333, 0.3375], ["H", 0.6667, 0.6667, 0.3375], ["H", 0.8333, 0.0, 0.3375], ["H", 0.6667, 0.1667, 0.3375], ["H", 0.8333, 0.5, 0.3375], ["H", 0.0, 0.8333, 0.3375], ["H", 0.0, 0.3333, 0.3375], ["Si", 0.994, 0.5056, 0.9992], ["Si", 0.1693, 0.8377, 0.0022], ["Si", 0.9961, 0.003, 0.0008], ["Si", 0.1672, 0.3443, 0.9985], ["Si", 0.33, 0.6652, 0.0015], ["Si", 0.3289, 0.1601, 0.9995], ["Si", 0.4961, 0.4979, 0.9994], ["Si", 0.6601, 0.8267, 0.0008], ["Si", 0.5021, 0.0022, 0.0004], ["Si", 0.6619, 0.3342, 0.9994], ["Si", 0.8301, 0.6666, 0.0002], ["Si", 0.8291, 0.1593, 0.9997], ["C", 0.1631, 0.6664, 0.0139], ["C", 0.3363, 0.0016, 0.0149], ["C", 0.1655, 0.1719, 0.0117], ["C", 0.3326, 0.5006, 0.0141], ["C", 0.4969, 0.8327, 0.0135], ["C", 0.4941, 0.3303, 0.0128], ["C", 0.6629, 0.6632, 0.0137], ["C", 0.8279, 0.9958, 0.0142], ["C", 0.6685, 0.1688, 0.0128], ["C", 0.8289, 0.5, 0.0136], ["C", 0.9988, 0.8359, 0.0132], ["C", 0.995, 0.3336, 0.0112], ["Si", 0.1658, 0.6663, 0.0547], ["Si", 0.3345, 0.0007, 0.055], ["Si", 0.1671, 0.1685, 0.0538], ["Si", 0.3334, 0.4996, 0.0546], ["Si", 0.4993, 0.8332, 0.0546], ["Si", 0.4988, 0.3327, 0.054], ["Si", 0.6658, 0.6657, 0.0545], ["Si", 0.8322, 0.9992, 0.0548], ["Si", 0.6674, 0.1674, 0.0542], ["Si", 0.8325, 0.4998, 0.0544], ["Si", 0.9995, 0.8338, 0.0544], ["Si", 0.9988, 0.3333, 0.0537], ["C", 0.1667, 0.5, 0.0678], ["C", 0.3333, 0.8333, 0.0678], ["C", 0.1667, 1.0, 0.0678], ["C", 0.3333, 0.3333, 0.0678], ["C", 0.5, 0.6667, 0.0678], ["C", 0.5, 0.1667, 0.0678], ["C", 0.6667, 0.5, 0.0678], ["C", 0.8333, 0.8333, 0.0678], ["C", 0.6667, 1.0, 0.0678], ["C", 0.8333, 0.3333, 0.0678], ["C", 0.0, 0.6667, 0.0678], ["C", 0.0, 0.1667, 0.0678], ["Si", 0.1667, 0.5, 0.1087], ["Si", 0.3333, 0.8333, 0.1087], ["Si", 0.1667, 1.0, 0.1087], ["Si", 0.3333, 0.3333, 0.1087], ["Si", 0.5, 0.6667, 0.1087], ["Si", 0.5, 0.1667, 0.1087], ["Si", 0.6667, 0.5, 0.1087], ["Si", 0.8333, 0.8333, 0.1087], ["Si", 0.6667, 1.0, 0.1087], ["Si", 0.8333, 0.3333, 0.1087], ["Si", 0.0, 0.6667, 0.1087], ["Si", 0.0, 0.1667, 0.1087], ["C", 0.1667, 0.6667, 0.1223], ["C", 0.3333, 0.0, 0.1223], ["C", 0.1667, 0.1667, 0.1223], ["C", 0.3333, 0.5, 0.1223], ["C", 0.5, 0.8333, 0.1223], ["C", 0.5, 0.3333, 0.1223], ["C", 0.6667, 0.6667, 0.1223], ["C", 0.8333, 0.0, 0.1223], ["C", 0.6667, 0.1667, 0.1223], ["C", 0.8333, 0.5, 0.1223], ["C", 0.0, 0.8333, 0.1223], ["C", 0.0, 0.3333, 0.1223], ["Si", 0.1667, 0.6667, 0.1631], ["Si", 0.3333, 0.0, 0.1631], ["Si", 0.1667, 0.1667, 0.1631], ["Si", 0.3333, 0.5, 0.1631], ["Si", 0.5, 0.8333, 0.1631], ["Si", 0.5, 0.3333, 0.1631], ["Si", 0.6667, 0.6667, 0.1631], ["Si", 0.8333, 0.0, 0.1631], ["Si", 0.6667, 0.1667, 0.1631], ["Si", 0.8333, 0.5, 0.1631], ["Si", 0.0, 0.8333, 0.1631], ["Si", 0.0, 0.3333, 0.1631], ["C", 1.0, 0.5, 0.1766], ["C", 0.1667, 0.8333, 0.1766], ["C", 0.0, 0.0, 0.1766], ["C", 0.1667, 0.3333, 0.1766], ["C", 0.3333, 0.6667, 0.1766], ["C", 0.3333, 0.1667, 0.1766], ["C", 0.5, 0.5, 0.1766], ["C", 0.6667, 0.8333, 0.1766], ["C", 0.5, 1.0, 0.1766], ["C", 0.6667, 0.3333, 0.1766], ["C", 0.8333, 0.6667, 0.1766], ["C", 0.8333, 0.1667, 0.1766], ["Si", 1.0, 0.5, 0.2175], ["Si", 0.1667, 0.8333, 0.2175], ["Si", 0.0, 0.0, 0.2175], ["Si", 0.1667, 0.3333, 0.2175], ["Si", 0.3333, 0.6667, 0.2175], ["Si", 0.3333, 0.1667, 0.2175], ["Si", 0.5, 0.5, 0.2175], ["Si", 0.6667, 0.8333, 0.2175], ["Si", 0.5, 1.0, 0.2175], ["Si", 0.6667, 0.3333, 0.2175], ["Si", 0.8333, 0.6667, 0.2175], ["Si", 0.8333, 0.1667, 0.2175], ["C", 0.1667, 0.6667, 0.2311], ["C", 0.3333, 0.0, 0.2311], ["C", 0.1667, 0.1667, 0.2311], ["C", 0.3333, 0.5, 0.2311], ["C", 0.5, 0.8333, 0.2311], ["C", 0.5, 0.3333, 0.2311], ["C", 0.6667, 0.6667, 0.2311], ["C", 0.8333, 0.0, 0.2311], ["C", 0.6667, 0.1667, 0.2311], ["C", 0.8333, 0.5, 0.2311], ["C", 0.0, 0.8333, 0.2311], ["C", 0.0, 0.3333, 0.2311], ["H", 0.1667, 0.6667, 0.2542], ["H", 0.3333, 0.0, 0.2542], ["H", 0.1667, 0.1667, 0.2542], ["H", 0.3333, 0.5, 0.2542], ["H", 0.5, 0.8333, 0.2542], ["H", 0.5, 0.3333, 0.2542], ["H", 0.6667, 0.6667, 0.2542], ["H", 0.8333, 0.0, 0.2542], ["H", 0.6667, 0.1667, 0.2542], ["H", 0.8333, 0.5, 0.2542], ["H", 0.0, 0.8333, 0.2542], ["H", 0.0, 0.3333, 0.2542], ["N", 0.2167, 0.8799, 0.8107], ["O", 0.6763, 0.1261, 0.7491], ["B", 0.5158, 0.7494, 0.688], ["O", 0.6831, 0.8381, 0.7688], ["B", 0.9082, 0.912, 0.9108], ["B", 0.0562, 0.5954, 0.9377], ["Si", 0.6415, 0.0637, 0.9388], ["O", 0.8164, 0.1131, 0.9624], ["N", 0.6429, 0.3118, 0.8222], ["O", 0.2914, 0.6411, 0.6289], ["B", 0.6901, 0.3558, 0.6502], ["B", 0.5518, 0.7998, 0.7782], ["N", 0.312, 0.9087, 0.6735], ["B", 0.8965, 0.051, 0.9495], ["Si", 0.4143, 0.8765, 0.6975], ["O", 0.3502, 0.4211, 0.8461], ["B", 0.6752, 0.4675, 0.8275], ["Si", 0.2597, 0.2463, 0.8517], ["O", 0.9291, 0.1312, 0.8092], ["B", 0.5856, 0.7912, 0.9391], ["N", 0.7931, 0.6718, 0.7607], ["Si", 0.4471, 0.3498, 0.6499], ["Si", 0.1273, 0.8508, 0.9039], ["N", 0.3253, 0.1491, 0.8296], ["Si", 0.4725, 0.2336, 0.8048], ["Si", 0.8946, 0.1105, 0.8433], ["O", 0.9269, 0.9085, 0.7824], ["N", 0.696, 0.2068, 0.9196], ["O", 0.5972, 0.9071, 0.9244], ["B", 0.4342, 0.7355, 0.8578], ["B", 0.0358, 0.0703, 0.6833], ["O", 0.9836, 0.0175, 0.9654], ["O", 0.4469, 0.3667, 0.7945], ["O", 0.1172, 0.016, 0.6714], ["O", 0.5123, 0.4878, 0.6273], ["O", 0.3162, 0.6467, 0.9662], ["O", 0.7644, 0.5807, 0.811], ["Si", 0.1267, 0.7005, 0.8057], ["B", 0.4652, 0.5213, 0.9364], ["O", 0.1525, 0.5537, 0.9283], ["O", 0.0118, 0.5346, 0.6251], ["O", 0.1682, 0.1718, 0.7851], ["B", 0.8113, 0.8252, 0.7611], ["N", 0.4836, 0.9659, 0.629], ["B", 0.4441, 0.2187, 0.7458], ["O", 0.8538, 0.1538, 0.6259], ["O", 0.2909, 0.6656, 0.8614], ["O", 0.6488, 0.5228, 0.7099], ["O", 0.9214, 0.5802, 0.7151], ["O", 0.9833, 0.651, 0.7864], ["N", 0.5333, 0.6802, 0.853], ["O", 0.6519, 0.8155, 0.9658], ["O", 0.8146, 0.4627, 0.6652], ["O", 0.6457, 0.8599, 0.6274], ["O", 0.2652, 0.9681, 0.9231], ["Si", 0.8421, 0.6491, 0.9312], ["Si", 0.1499, 0.8914, 0.663], ["B", 0.3754, 0.2881, 0.9083], ["O", 0.7403, 0.4094, 0.7508], ["Si", 0.9325, 0.4606, 0.6953], ["O", 0.2136, 0.6307, 0.7895], ["Si", 0.6926, 0.2643, 0.7321], ["O", 0.5019, 0.8995, 0.7809], ["B", 0.5511, 0.5352, 0.6932], ["N", 0.208, 0.8871, 0.628], ["O", 0.7302, 0.4911, 0.919], ["O", 0.42, 0.9421, 0.7291], ["O", 0.4802, 0.2615, 0.9164], ["O", 0.3364, 0.2136, 0.6288], ["O", 0.8106, 0.3011, 0.7062], ["B", 0.3461, 0.9229, 0.6426], ["O", 0.5271, 0.2238, 0.7221], ["O", 0.811, 0.7713, 0.9171], ["B", 0.1854, 0.7035, 0.8593], ["O", 0.4522, 0.6584, 0.7848], ["O", 0.596, 0.4854, 0.8486], ["N", 0.5567, 0.8904, 0.6748], ["O", 0.9463, 0.1035, 0.6677], ["O", 0.1896, 0.8108, 0.876], ["B", 0.9228, 0.0879, 0.6392], ["O", 0.5821, 0.6715, 0.6853], ["Si", 0.1462, 0.5041, 0.6448], ["N", 0.4536, 0.1406, 0.7721], ["Si", 0.7779, 0.5609, 0.734], ["O", 0.3106, 0.1208, 0.9645], ["N", 0.8041, 0.2056, 0.8455], ["O", 0.3805, 0.4146, 0.9173], ["Si", 0.3042, 0.3218, 0.7739], ["N", 0.0664, 0.1474, 0.8578], ["O", 0.9914, 0.5324, 0.9642], ["B", 0.8486, 0.6353, 0.7866], ["O", 0.487, 0.4915, 0.9642], ["O", 0.5591, 0.297, 0.6615], ["O", 0.0094, 0.7329, 0.6678], ["O", 0.2513, 0.4395, 0.7731], ["O", 0.3638, 0.2859, 0.7439], ["O", 0.5326, 0.8839, 0.8561], ["B", 0.1142, 0.0957, 0.8833], ["N", 0.2663, 0.1988, 0.887], ["B", 0.6382, 0.8423, 0.8532], ["Si", 0.928, 0.605, 0.6455], ["Si", 0.5082, 0.0194, 0.7593], ["O", 0.6503, 0.3378, 0.965], ["O", 0.8577, 0.8911, 0.7319], ["O", 0.049, 0.1036, 0.7111], ["Si", 0.9912, 0.0808, 0.7834], ["O", 0.9728, 0.0091, 0.6245], ["O", 0.9484, 0.1268, 0.7532], ["O", 0.714, 0.3396, 0.6226], ["O", 0.5151, 0.6588, 0.9264], ["B", 0.725, 0.254, 0.8348], ["O", 0.3928, 0.7122, 0.7042], ["O", 0.5211, 0.0145, 0.9653], ["Si", 0.6419, 0.3202, 0.9294], ["O", 0.0824, 0.6335, 0.8386], ["N", 0.0152, 0.6892, 0.9223], ["O", 0.1682, 0.3869, 0.9632], ["B", 0.2588, 0.9863, 0.9518], ["O", 0.1482, 0.3669, 0.6282], ["O", 0.7822, 0.9346, 0.8513], ["N", 0.0769, 0.4951, 0.6765], ["O", 0.8818, 0.0216, 0.921], ["O", 0.8249, 0.6658, 0.9654], ["O", 0.8385, 0.6504, 0.6245], ["B", 0.2119, 0.5238, 0.9522], ["B", 0.9431, 0.0369, 0.7317], ["B", 0.3049, 0.58, 0.783], ["O", 0.1876, 0.8591, 0.9674], ["B", 0.4965, 0.5324, 0.8492], ["O", 0.429, 0.4187, 0.6796], ["B", 0.2575, 0.0039, 0.8218], ["B", 0.5687, 0.9094, 0.6442], ["N", 0.039, 0.9496, 0.8962]]}, "structure_after_r2scan": {"lattice_angstrom": [[9.228, 5.328, 0.0], [-9.228, 5.328, 0.0], [0.0, 0.0, 46.315]], "sites_fractional": [["Si", 0.0007, 0.5071, 0.5881], ["Si", 0.1753, 0.846, 0.5926], ["Si", 0.9948, 0.0006, 0.5902], ["Si", 0.165, 0.3392, 0.5927], ["Si", 0.328, 0.6629, 0.5929], ["Si", 0.3352, 0.1762, 0.5937], ["Si", 0.5051, 0.4997, 0.5927], ["Si", 0.6627, 0.8375, 0.5923], ["Si", 0.4988, 0.9951, 0.5924], ["Si", 0.6725, 0.3313, 0.589], ["Si", 0.8353, 0.6673, 0.5903], ["Si", 0.8364, 0.1641, 0.5912], ["C", 0.1693, 0.6734, 0.5778], ["C", 0.3393, 0.01, 0.5788], ["C", 0.1659, 0.1707, 0.5795], ["C", 0.3361, 0.5002, 0.5794], ["C", 0.4944, 0.8284, 0.578], ["C", 0.5041, 0.3347, 0.5783], ["C", 0.6681, 0.6704, 0.5798], ["C", 0.8297, 0.9982, 0.5765], ["C", 0.6676, 0.1614, 0.5783], ["C", 0.8337, 0.502, 0.576], ["C", 0.0029, 0.8363, 0.5788], ["C", 0.9994, 0.337, 0.578], ["Si", 0.1681, 0.6688, 0.5372], ["Si", 0.3349, 0.0024, 0.5378], ["Si", 0.167, 0.1679, 0.5379], ["Si", 0.334, 0.5001, 0.5379], ["Si", 0.4984, 0.8318, 0.5375], ["Si", 0.5002, 0.3328, 0.5374], ["Si", 0.6666, 0.6676, 0.5379], ["Si", 0.8318, 0.9992, 0.5368], ["Si", 0.6664, 0.1645, 0.5373], ["Si", 0.8335, 0.5004, 0.5361], ["Si", 0.0009, 0.8339, 0.5375], ["Si", 0.9998, 0.3335, 0.5371], ["C", 0.1667, 0.5, 0.5239], ["C", 0.3333, 0.8333, 0.5239], ["C", 0.1667, 1.0, 0.5239], ["C", 0.3333, 0.3333, 0.5239], ["C", 0.5, 0.6667, 0.5239], ["C", 0.5, 0.1667, 0.5239], ["C", 0.6667, 0.5, 0.5239], ["C", 0.8333, 0.8333, 0.5239], ["C", 0.6667, 1.0, 0.5239], ["C", 0.8333, 0.3333, 0.5239], ["C", 0.0, 0.6667, 0.5239], ["C", 0.0, 0.1667, 0.5239], ["Si", 0.1667, 0.5, 0.483], ["Si", 0.3333, 0.8333, 0.483], ["Si", 0.1667, 1.0, 0.483], ["Si", 0.3333, 0.3333, 0.483], ["Si", 0.5, 0.6667, 0.483], ["Si", 0.5, 0.1667, 0.483], ["Si", 0.6667, 0.5, 0.483], ["Si", 0.8333, 0.8333, 0.483], ["Si", 0.6667, 1.0, 0.483], ["Si", 0.8333, 0.3333, 0.483], ["Si", 0.0, 0.6667, 0.483], ["Si", 0.0, 0.1667, 0.483], ["C", 0.1667, 0.6667, 0.4693], ["C", 0.3333, 0.0, 0.4693], ["C", 0.1667, 0.1667, 0.4693], ["C", 0.3333, 0.5, 0.4693], ["C", 0.5, 0.8333, 0.4693], ["C", 0.5, 0.3333, 0.4693], ["C", 0.6667, 0.6667, 0.4693], ["C", 0.8333, 0.0, 0.4693], ["C", 0.6667, 0.1667, 0.4693], ["C", 0.8333, 0.5, 0.4693], ["C", 0.0, 0.8333, 0.4693], ["C", 0.0, 0.3333, 0.4693], ["Si", 0.1667, 0.6667, 0.4286], ["Si", 0.3333, 0.0, 0.4286], ["Si", 0.1667, 0.1667, 0.4286], ["Si", 0.3333, 0.5, 0.4286], ["Si", 0.5, 0.8333, 0.4286], ["Si", 0.5, 0.3333, 0.4286], ["Si", 0.6667, 0.6667, 0.4286], ["Si", 0.8333, 0.0, 0.4286], ["Si", 0.6667, 0.1667, 0.4286], ["Si", 0.8333, 0.5, 0.4286], ["Si", 0.0, 0.8333, 0.4286], ["Si", 0.0, 0.3333, 0.4286], ["C", 1.0, 0.5, 0.4151], ["C", 0.1667, 0.8333, 0.4151], ["C", 0.0, 0.0, 0.4151], ["C", 0.1667, 0.3333, 0.4151], ["C", 0.3333, 0.6667, 0.4151], ["C", 0.3333, 0.1667, 0.4151], ["C", 0.5, 0.5, 0.4151], ["C", 0.6667, 0.8333, 0.4151], ["C", 0.5, 1.0, 0.4151], ["C", 0.6667, 0.3333, 0.4151], ["C", 0.8333, 0.6667, 0.4151], ["C", 0.8333, 0.1667, 0.4151], ["Si", 1.0, 0.5, 0.3742], ["Si", 0.1667, 0.8333, 0.3742], ["Si", 0.0, 0.0, 0.3742], ["Si", 0.1667, 0.3333, 0.3742], ["Si", 0.3333, 0.6667, 0.3742], ["Si", 0.3333, 0.1667, 0.3742], ["Si", 0.5, 0.5, 0.3742], ["Si", 0.6667, 0.8333, 0.3742], ["Si", 0.5, 1.0, 0.3742], ["Si", 0.6667, 0.3333, 0.3742], ["Si", 0.8333, 0.6667, 0.3742], ["Si", 0.8333, 0.1667, 0.3742], ["C", 0.1667, 0.6667, 0.3606], ["C", 0.3333, 0.0, 0.3606], ["C", 0.1667, 0.1667, 0.3606], ["C", 0.3333, 0.5, 0.3606], ["C", 0.5, 0.8333, 0.3606], ["C", 0.5, 0.3333, 0.3606], ["C", 0.6667, 0.6667, 0.3606], ["C", 0.8333, 0.0, 0.3606], ["C", 0.6667, 0.1667, 0.3606], ["C", 0.8333, 0.5, 0.3606], ["C", 0.0, 0.8333, 0.3606], ["C", 0.0, 0.3333, 0.3606], ["H", 0.1667, 0.6667, 0.3375], ["H", 0.3333, 0.0, 0.3375], ["H", 0.1667, 0.1667, 0.3375], ["H", 0.3333, 0.5, 0.3375], ["H", 0.5, 0.8333, 0.3375], ["H", 0.5, 0.3333, 0.3375], ["H", 0.6667, 0.6667, 0.3375], ["H", 0.8333, 0.0, 0.3375], ["H", 0.6667, 0.1667, 0.3375], ["H", 0.8333, 0.5, 0.3375], ["H", 0.0, 0.8333, 0.3375], ["H", 0.0, 0.3333, 0.3375], ["Si", 0.9945, 0.5028, 0.9993], ["Si", 0.1692, 0.8348, 0.0023], ["Si", 0.9966, 0.0001, 0.001], ["Si", 0.1681, 0.341, 0.9987], ["Si", 0.3301, 0.6627, 0.0015], ["Si", 0.3291, 0.1572, 0.9994], ["Si", 0.4969, 0.4955, 0.9995], ["Si", 0.6607, 0.824, 0.0007], ["Si", 0.5028, 0.9999, 0.0002], ["Si", 0.6631, 0.3319, 0.9996], ["Si", 0.8305, 0.6639, 0.0002], ["Si", 0.8299, 0.1566, 0.9996], ["C", 0.1637, 0.6643, 0.0141], ["C", 0.3369, 0.9992, 0.015], ["C", 0.1662, 0.1694, 0.0119], ["C", 0.3333, 0.4985, 0.0144], ["C", 0.4974, 0.8306, 0.0135], ["C", 0.4947, 0.3278, 0.0129], ["C", 0.6637, 0.6611, 0.0139], ["C", 0.8282, 0.9935, 0.0144], ["C", 0.6692, 0.1665, 0.013], ["C", 0.8296, 0.4979, 0.0138], ["C", 0.9989, 0.8334, 0.0134], ["C", 0.9956, 0.3311, 0.0114], ["Si", 0.1658, 0.666, 0.0545], ["Si", 0.3348, 0.0003, 0.0548], ["Si", 0.1673, 0.1681, 0.0537], ["Si", 0.3335, 0.4992, 0.0545], ["Si", 0.4992, 0.8327, 0.0543], ["Si", 0.4986, 0.3321, 0.0538], ["Si", 0.6659, 0.6652, 0.0543], ["Si", 0.8321, 0.9986, 0.0547], ["Si", 0.6676, 0.1669, 0.054], ["Si", 0.8326, 0.4995, 0.0542], ["Si", 0.9993, 0.8333, 0.0543], ["Si", 0.9987, 0.3327, 0.0535], ["C", 0.1667, 0.5, 0.0678], ["C", 0.3333, 0.8333, 0.0678], ["C", 0.1667, 1.0, 0.0678], ["C", 0.3333, 0.3333, 0.0678], ["C", 0.5, 0.6667, 0.0678], ["C", 0.5, 0.1667, 0.0678], ["C", 0.6667, 0.5, 0.0678], ["C", 0.8333, 0.8333, 0.0678], ["C", 0.6667, 1.0, 0.0678], ["C", 0.8333, 0.3333, 0.0678], ["C", 0.0, 0.6667, 0.0678], ["C", 0.0, 0.1667, 0.0678], ["Si", 0.1667, 0.5, 0.1087], ["Si", 0.3333, 0.8333, 0.1087], ["Si", 0.1667, 1.0, 0.1087], ["Si", 0.3333, 0.3333, 0.1087], ["Si", 0.5, 0.6667, 0.1087], ["Si", 0.5, 0.1667, 0.1087], ["Si", 0.6667, 0.5, 0.1087], ["Si", 0.8333, 0.8333, 0.1087], ["Si", 0.6667, 1.0, 0.1087], ["Si", 0.8333, 0.3333, 0.1087], ["Si", 0.0, 0.6667, 0.1087], ["Si", 0.0, 0.1667, 0.1087], ["C", 0.1667, 0.6667, 0.1223], ["C", 0.3333, 0.0, 0.1223], ["C", 0.1667, 0.1667, 0.1223], ["C", 0.3333, 0.5, 0.1223], ["C", 0.5, 0.8333, 0.1223], ["C", 0.5, 0.3333, 0.1223], ["C", 0.6667, 0.6667, 0.1223], ["C", 0.8333, 0.0, 0.1223], ["C", 0.6667, 0.1667, 0.1223], ["C", 0.8333, 0.5, 0.1223], ["C", 0.0, 0.8333, 0.1223], ["C", 0.0, 0.3333, 0.1223], ["Si", 0.1667, 0.6667, 0.1631], ["Si", 0.3333, 0.0, 0.1631], ["Si", 0.1667, 0.1667, 0.1631], ["Si", 0.3333, 0.5, 0.1631], ["Si", 0.5, 0.8333, 0.1631], ["Si", 0.5, 0.3333, 0.1631], ["Si", 0.6667, 0.6667, 0.1631], ["Si", 0.8333, 0.0, 0.1631], ["Si", 0.6667, 0.1667, 0.1631], ["Si", 0.8333, 0.5, 0.1631], ["Si", 0.0, 0.8333, 0.1631], ["Si", 0.0, 0.3333, 0.1631], ["C", 1.0, 0.5, 0.1766], ["C", 0.1667, 0.8333, 0.1766], ["C", 0.0, 0.0, 0.1766], ["C", 0.1667, 0.3333, 0.1766], ["C", 0.3333, 0.6667, 0.1766], ["C", 0.3333, 0.1667, 0.1766], ["C", 0.5, 0.5, 0.1766], ["C", 0.6667, 0.8333, 0.1766], ["C", 0.5, 1.0, 0.1766], ["C", 0.6667, 0.3333, 0.1766], ["C", 0.8333, 0.6667, 0.1766], ["C", 0.8333, 0.1667, 0.1766], ["Si", 1.0, 0.5, 0.2175], ["Si", 0.1667, 0.8333, 0.2175], ["Si", 0.0, 0.0, 0.2175], ["Si", 0.1667, 0.3333, 0.2175], ["Si", 0.3333, 0.6667, 0.2175], ["Si", 0.3333, 0.1667, 0.2175], ["Si", 0.5, 0.5, 0.2175], ["Si", 0.6667, 0.8333, 0.2175], ["Si", 0.5, 1.0, 0.2175], ["Si", 0.6667, 0.3333, 0.2175], ["Si", 0.8333, 0.6667, 0.2175], ["Si", 0.8333, 0.1667, 0.2175], ["C", 0.1667, 0.6667, 0.2311], ["C", 0.3333, 0.0, 0.2311], ["C", 0.1667, 0.1667, 0.2311], ["C", 0.3333, 0.5, 0.2311], ["C", 0.5, 0.8333, 0.2311], ["C", 0.5, 0.3333, 0.2311], ["C", 0.6667, 0.6667, 0.2311], ["C", 0.8333, 0.0, 0.2311], ["C", 0.6667, 0.1667, 0.2311], ["C", 0.8333, 0.5, 0.2311], ["C", 0.0, 0.8333, 0.2311], ["C", 0.0, 0.3333, 0.2311], ["H", 0.1667, 0.6667, 0.2542], ["H", 0.3333, 0.0, 0.2542], ["H", 0.1667, 0.1667, 0.2542], ["H", 0.3333, 0.5, 0.2542], ["H", 0.5, 0.8333, 0.2542], ["H", 0.5, 0.3333, 0.2542], ["H", 0.6667, 0.6667, 0.2542], ["H", 0.8333, 0.0, 0.2542], ["H", 0.6667, 0.1667, 0.2542], ["H", 0.8333, 0.5, 0.2542], ["H", 0.0, 0.8333, 0.2542], ["H", 0.0, 0.3333, 0.2542], ["N", 0.2386, 0.8655, 0.8117], ["O", 0.6885, 0.1105, 0.748], ["B", 0.522, 0.7392, 0.6877], ["O", 0.7101, 0.8324, 0.7716], ["B", 0.9126, 0.9064, 0.9107], ["B", 0.056, 0.5877, 0.9378], ["Si", 0.6443, 0.0598, 0.9386], ["O", 0.8176, 0.1075, 0.9625], ["N", 0.6564, 0.2952, 0.8231], ["O", 0.2933, 0.6364, 0.6287], ["B", 0.6939, 0.352, 0.6505], ["B", 0.5743, 0.7891, 0.7783], ["N", 0.3158, 0.8993, 0.6741], ["B", 0.899, 0.0465, 0.9494], ["Si", 0.4186, 0.8645, 0.6979], ["O", 0.3647, 0.4061, 0.8457], ["B", 0.6921, 0.4518, 0.8283], ["Si", 0.2709, 0.2317, 0.8515], ["O", 0.9286, 0.1061, 0.8091], ["B", 0.588, 0.7859, 0.9391], ["N", 0.8074, 0.6555, 0.7628], ["Si", 0.4508, 0.3467, 0.6505], ["Si", 0.1319, 0.842, 0.904], ["N", 0.3405, 0.133, 0.8308], ["Si", 0.4864, 0.2176, 0.8058], ["Si", 0.9037, 0.0935, 0.8434], ["O", 0.9521, 0.8946, 0.7831], ["N", 0.7063, 0.2063, 0.9205], ["O", 0.5998, 0.9026, 0.9248], ["B", 0.4467, 0.7209, 0.8587], ["B", 0.0424, 0.0636, 0.6827], ["O", 0.9853, 0.0145, 0.9658], ["O", 0.4623, 0.3509, 0.795], ["O", 0.1241, 0.0127, 0.6695], ["O", 0.5155, 0.4843, 0.6278], ["O", 0.3154, 0.6416, 0.9664], ["O", 0.7901, 0.5633, 0.8126], ["Si", 0.1465, 0.6865, 0.8064], ["B", 0.4679, 0.5148, 0.9364], ["O", 0.1511, 0.5445, 0.9287], ["O", 0.0142, 0.531, 0.6252], ["O", 0.1812, 0.1636, 0.7888], ["B", 0.8313, 0.8106, 0.7628], ["N", 0.4877, 0.962, 0.6295], ["B", 0.4524, 0.1986, 0.7466], ["O", 0.8565, 0.1509, 0.6262], ["O", 0.3049, 0.6565, 0.8645], ["O", 0.6525, 0.5111, 0.7117], ["O", 0.927, 0.5691, 0.7155], ["O", 0.0048, 0.6371, 0.7864], ["N", 0.5449, 0.6643, 0.8539], ["O", 0.6539, 0.8103, 0.9659], ["O", 0.8181, 0.4578, 0.6653], ["O", 0.6491, 0.8551, 0.6273], ["O", 0.2702, 0.9596, 0.9233], ["Si", 0.8442, 0.6451, 0.9312], ["Si", 0.1545, 0.8843, 0.6636], ["B", 0.3818, 0.2796, 0.9085], ["O", 0.7496, 0.3927, 0.7509], ["Si", 0.9371, 0.451, 0.6956], ["O", 0.2377, 0.6196, 0.7909], ["Si", 0.7005, 0.2489, 0.7319], ["O", 0.523, 0.8878, 0.7813], ["B", 0.5587, 0.5275, 0.6946], ["N", 0.2107, 0.8791, 0.6287], ["O", 0.7313, 0.4867, 0.9196], ["O", 0.4298, 0.9253, 0.73], ["O", 0.4841, 0.2516, 0.9179], ["O", 0.3393, 0.2121, 0.6291], ["O", 0.8171, 0.2894, 0.7052], ["B", 0.3503, 0.9165, 0.6433], ["O", 0.5344, 0.2066, 0.7224], ["O", 0.8127, 0.7665, 0.9172], ["B", 0.1982, 0.6912, 0.8605], ["O", 0.4736, 0.6459, 0.7823], ["O", 0.6113, 0.4725, 0.8486], ["N", 0.5603, 0.8809, 0.6747], ["O", 0.9543, 0.1025, 0.6678], ["O", 0.1931, 0.7952, 0.8771], ["B", 0.9257, 0.0846, 0.6395], ["O", 0.5926, 0.6649, 0.6864], ["Si", 0.1489, 0.4994, 0.6446], ["N", 0.4686, 0.125, 0.7728], ["Si", 0.7843, 0.5463, 0.7355], ["O", 0.3095, 0.1152, 0.9647], ["N", 0.8168, 0.1904, 0.8476], ["O", 0.3873, 0.4068, 0.9174], ["Si", 0.3172, 0.3063, 0.7752], ["N", 0.0771, 0.1343, 0.8573], ["O", 0.9913, 0.5263, 0.9645], ["B", 0.8695, 0.62, 0.7879], ["O", 0.4872, 0.4866, 0.9646], ["O", 0.5631, 0.2936, 0.6616], ["O", 0.0127, 0.7273, 0.669], ["O", 0.2691, 0.4271, 0.7733], ["O", 0.3682, 0.2617, 0.7451], ["O", 0.5456, 0.8691, 0.8564], ["B", 0.1236, 0.0864, 0.8833], ["N", 0.275, 0.19, 0.8874], ["B", 0.65, 0.8261, 0.8536], ["Si", 0.9323, 0.6011, 0.6463], ["Si", 0.5228, 0.0044, 0.7599], ["O", 0.6536, 0.3342, 0.9654], ["O", 0.8744, 0.8738, 0.7331], ["O", 0.0561, 0.0872, 0.7106], ["Si", 0.0056, 0.0647, 0.7848], ["O", 0.9714, 0.0025, 0.6246], ["O", 0.9689, 0.1115, 0.754], ["O", 0.7167, 0.3348, 0.6228], ["O", 0.5163, 0.6528, 0.9267], ["B", 0.739, 0.2377, 0.8356], ["O", 0.3963, 0.6989, 0.7033], ["O", 0.5232, 0.0113, 0.9652], ["Si", 0.6475, 0.3161, 0.9297], ["O", 0.0994, 0.6194, 0.8391], ["N", 0.017, 0.6835, 0.9231], ["O", 0.1708, 0.3814, 0.9636], ["B", 0.2607, 0.9808, 0.9518], ["O", 0.1502, 0.3626, 0.628], ["O", 0.7948, 0.918, 0.8527], ["N", 0.0813, 0.4902, 0.6763], ["O", 0.886, 0.0163, 0.921], ["O", 0.8254, 0.6618, 0.9656], ["O", 0.8436, 0.6472, 0.6252], ["B", 0.2128, 0.5175, 0.9523], ["B", 0.9577, 0.0194, 0.7326], ["B", 0.3257, 0.5684, 0.7827], ["O", 0.1883, 0.8546, 0.9677], ["B", 0.5103, 0.5175, 0.8491], ["O", 0.4337, 0.4132, 0.6806], ["B", 0.2732, 0.9873, 0.8233], ["B", 0.5725, 0.9038, 0.6445], ["N", 0.045, 0.9427, 0.897]]}, "definitions": "The barrier for holes is the channel's valence edge less the insulator's, and that for electrons is the insulator's conduction edge less the channel's. By our own rule, the glass's valence edge passes over one filled level for every 20 anions, which in oxides usually puts it 0.2 to 0.7 eV under the highest, and with nitrogen can put it further. Its conduction edge passes over up to as many empty levels that are spread over fewer than ten atoms.", "run_times": ["r²SCAN and HSE06 on the channel's crystal (8 atoms): 8 s on 16 vCPUs (Intel Xeon).", "melt, quench and vibrations of the glass with PET-MAD, 6 runs (127 atoms): 1,060 to 2,580 s each on 4 vCPUs (AMD EPYC, Intel Xeon).", "r²SCAN relaxation of the glass in the DFT code, 6 runs (127 atoms): 140 to 562 s each on 16 vCPUs (AMD EPYC, Intel Xeon).", "levels of the glass in the DFT code, once with HSE06 and twice with dielectric-dependent PBE0, 6 runs (127 atoms): 195 to 533 s each on 16 vCPUs (AMD EPYC, Intel Xeon).", "melt and quench of the insulator on the channel with PET-MAD, 10 runs (301 atoms): 1,442 to 1,920 s each on 16 vCPUs (AMD EPYC).", "r²SCAN relaxation of the stack in the DFT code, 10 runs (397 atoms): 158 to 497 s each on 16 vCPUs (AMD EPYC, Intel Xeon)."]}